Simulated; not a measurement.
{"formula": "Sc2Co3Ru", "space_group": "P6_3/mmc", "property": "magnetic ground state among collinear orders", "method": {"name": "r²SCAN", "program": "dft", "known_error": "On metals of V to Ni other than oxides and halides in our tests, it told rightly whether a magnet has a net moment or is an antiferromagnet in 82 of 96, made strong magnets' net moments 14% too large on average, and gave moments to 13 of 22 that have no magnetic order. Its competing phases and elements may have used any of our builds. Put on one zero, their energies agreed within 0.13 meV per atom in nine of ten, but about one magnetic run in fifty ended in another state."}, "notes": ["The moments are spins alone, and a site's is that within a sphere whose radius is about 0.4 of its atom's shortest bond.", "Moments that are too large can reverse the polarisation's sign, as they do in iron.", "r²SCAN puts the magnetic metals Cr, Fe and Co too low in energy beside many of their compounds, so one that has been made can seem unstable, most of all where that element is among its competing phases.", "In our tests r²SCAN made most magnetic metals' net moments too large, a few by over half. A weak moment can be several times too large, and even a large one may not be real."], "caution": "Some of these results are doubtful; see the notes after them.", "values": {"magnetic_order": "ferromagnetic", "kind_of_order_is_decided_in_this_method": true, "net_moment_μB_per_formula_unit": 4.2, "magnetisation_T": 0.57, "site_moments_μB": {"Sc": -0.3, "Co": 1.71, "Ru": 0.49}, "spin_polarisation_at_fermi_level_percent": -50, "list_of_orders": [{"order": "parallel spins", "energy_meV_per_magnetic_atom": 0}, {"order": "spins opposed in none of the Co–Co pairs at 2.37 Å, none at 2.47 Å and half at 4.46 Å", "energy_meV_per_magnetic_atom": 8.1}, {"order": "spins opposed in none of the Co–Co pairs at 2.37 Å, none at 2.47 Å and all at 4.46 Å", "energy_meV_per_magnetic_atom": 16.1}, {"order": "spins opposed in none of the Co–Co pairs at 2.37 Å, 2/3 at 2.47 Å and 2/3 at 4.46 Å", "energy_meV_per_magnetic_atom": 53}]}, "structure": {"cell": {"a": 4.848, "c": 8.453}, "sites": [["Sc", "4f", "1/3", "2/3", 0.0654], ["Co", "6h", 0.8298, 0.6596, 0.25], ["Ru", "2a", 0, 0, 0]], "relaxed_in": "r²SCAN", "starting_structure": "a calculated one from the Open Quantum Materials Database"}, "ground_state": {"method": "r²SCAN", "program": "dft", "energy_above_hull_meV_per_atom": 6}, "notes_on_the_results": {"notes": ["By their coarse meshes of k-points, the list's energies can be several meV off.", "The polarisation is averaged over about 0.1 eV, and is negative since it favours the minority spin.", "The opposed moments on Sc are too small to count in the order's name, and over 0.5 μB they would make it ferrimagnetic.", "This is the lowest state found from 11 collinear starts. The list's distances and energies, per Co, are from rougher runs with fewer k-points, on the structure relaxed from parallel spins. With the two compared states relaxed and with the full k-points, the best other state lies 7.0 meV per Co higher. The list leaves out further states, from +68 up."]}}